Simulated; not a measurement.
{"formula": "Cs2NiF6", "space_group": "Fm-3m", "property": "lattice thermal conductivity", "of": {"temperature_K": 600}, "method": {"name": "the phonons' Boltzmann equation with three-phonon, four-phonon and isotope scattering, and wave-like tunnelling between branches, on forces from r²SCAN+U", "program": "The DFT code, phono3py 4.13 and FourPhonon 1.3, with our own scripts for the force constants", "known_error": "In our tests near 300 K, some in PBEsol, crystals that were too anharmonic for this method or had imaginary modes came out at 0.3 to 4 times the measured value."}, "notes": ["The crystal is taken as perfectly ordered, and any mixing of its elements on one kind of site, as in a solid solution, would usually lower the conductivity, and greatly if their masses differ widely.", "Wavevectors q are in the reciprocal axes of the conventional cell.", "The remaining notes are on the crystal's structure and ground state.", "In a compound of low-spin Fe, Co or Ni without moments, the gap in r²SCAN+U can be too wide as well as too narrow."], "caution": "Some of these results are doubtful; see the notes after them.", "values": {"conductivity_W_per_m_K": null}, "structure": {"cell": {"a": 8.896}, "sites": [["Cs", "8c", 0.25, 0.25, 0.25], ["Ni", "4a", 0, 0, 0], ["F", "24e", 0.2003, 0, 0]], "relaxed_in": "r²SCAN+U (U = 2.4 eV on Ni)", "starting_structure": "a calculated one from the Materials Project"}, "ground_state": {"method": "r²SCAN+U", "program": "dft", "energy_above_hull_meV_per_atom": 0, "magnetic_order": "none"}, "notes_on_the_results": {"notes": ["The conductivity isn't settled, since at 600 K the calculated widths of its phonons are on average 25.6% of their frequencies, counting none as over 100%, and we trust this perturbation theory only up to 8%. Without four-phonon scattering, whose calculated rates are unsure once they are so high, the mean width would be 2.5%. The fitted force constants give no imaginary phonon.", "The solution itself came to 0.89 W/(m K), as a mean over directions. That and the figures below may be far off, and count as no values. In our tests, crystals that were too anharmonic mostly came out at 0.4 to 0.9 times their measured conductivities, but CuI at 4 times. The force constants were fitted to the forces in 56 randomly displaced supercells, with Born charges found by perturbation theory with r²SCAN+U.", "The heat capacity is 2.01 MJ/(m³ K). In displacements as large as classical thermal motion's, the cubic forces are 27% of the harmonic ones. The strongest bonds set that figure, which says little of a loosely held atom. Over all the modes, most of which carry little heat, the phonons' widths are on average 25.6% of their frequencies, and would be 2.5% without four-phonon scattering. Four-phonon collisions make 29% of the scattering of those that carry the heat.", "Half of the heat is carried by phonons below 26 cm⁻¹, and nine tenths below 63, in a spectrum that reaches 662 and whose widest gap runs from 348 to 514. Half is carried by free paths of over 7.3 nm, in modes that hold 1.0% of the heat capacity. Half is carried by phonons that are faster than 1.4 km/s, and half by those that live longer than 4.9 ps. These medians follow whichever modes still carry the heat, so more scattering can raise them.", "By frequency, in steps of 10 cm⁻¹ from zero, the shares of the heat are 12, 26, 22, 12, 10, 7, 5 and 4%, with 3% above 80. By branch, counted from the lowest at each wavevector, the first 6 carry 31, 28, 26, 2, 4 and 6%, and the other 21 together 2%.", "These are the 8 modes with the largest shares of the heat on this mesh of 1,331 wavevectors, each with its number of equivalent wavevectors, its frequency, speed and lifetime, and their joint share: branch 3 at q = (1/11, 1/11, 1/11), ×8, 16 cm⁻¹, 2.7 km/s, 16 ps, 5.6%; branch 3 at q = (2/11, 0, 0), ×6, 18 cm⁻¹, 2.6 km/s, 19 ps, 4.6%; branch 1 at q = (1/11, 1/11, 1/11), ×8, 8 cm⁻¹, 1.4 km/s, 46 ps, 4.4%; branch 2 at q = (1/11, 1/11, 1/11), ×8, 8 cm⁻¹, 1.4 km/s, 46 ps, 4.4%; branch 2 at q = (3/11, 1/11, 1/11), ×24, 16 cm⁻¹, 1.4 km/s, 15 ps, 3.4%; branch 1 at q = (3/11, 3/11, 1/11), ×24, 20 cm⁻¹, 1.2 km/s, 19 ps, 2.9%; branch 3 at q = (3/11, 1/11, 1/11), ×24, 30 cm⁻¹, 2.5 km/s, 3.7 ps, 2.6%; branch 1 at q = (3/11, 1/11, 1/11), ×24, 15 cm⁻¹, 1.3 km/s, 13 ps, 2.5%. The modes nearest Γ also stand for the longer waves that the mesh misses, so their shares, and those of the lowest frequencies, depend on the mesh. The four-phonon rates are sampled at random, so the lifetime and share of a mode that is scattered mostly that way can be far off.", "It would be 38% higher without four-phonon scattering, the same with one isotope of each element, and the same by relaxation times. Tunnelling between modes gives 45% of it, or 0.40 W/(m K), which is left out of the shares of the heat above. Our own correction for the longest sound waves, which phono3py's mesh samples poorly, gives 6% of the conductivity. In grains of 100 nm, whose walls scatter every phonon, it is 0.82 W/(m K), or 92% as much. Of the heat in those grains, tunnelling aside, half is carried below 29 cm⁻¹ and nine tenths below 66, and the lowest three branches carry 84%. Tunnelling isn't calculated again for the mean values without four-phonon scattering, with one isotope of each element and in grains, but is held at 0.40 W/(m K).", "By the fitted force constants, the lowest optical mode at Γ is 66 cm⁻¹, with 100% of its kinetic energy on Cs; and the lowest mode of the waves that double the cell, at L, is 33 cm⁻¹, moving the atoms mostly across the wavevector, with 59% of its kinetic energy on Cs, 27% on F and 14% on Ni. Under 40 cm⁻¹ the fit can be off by tens of cm⁻¹, and can hide a weak instability.", "At 600 K its phonons are strongly damped. Heat then also shifts their frequencies, which is left out, and can change the value by a third or more.", "A separate calculation of its harmonic spectrum, by frozen waves, found no imaginary mode at its own wavevectors."]}, "run_times": {"this_property": ["Drawing of randomly displaced supercells: 1 s on 4 vCPUs (AMD EPYC).", "r²SCAN+U single point, 48 runs: from 11 s (27 atoms, 4 k-points) to 29 s (45 atoms, 4 k-points) on 4 vCPUs (AMD EPYC), summing to 15 min.", "r²SCAN+U single point, 12 runs (45 atoms): from 10 s (2×2×2 k-mesh) to 20 s (12 k-points) on 16 vCPUs (AMD EPYC), summing to 2.8 min.", "r²SCAN+U DFPT permittivity and Born charges with their ground state (9 atoms, 4×4×4 k-mesh): 29 s on 4 vCPUs (AMD EPYC).", "phono3py and FourPhonon, phonon Boltzmann transport with three-phonon scattering and randomly sampled four-phonon processes, after a fit of force constants to given forces (9 atoms, 1,331 three-phonon q-points): 64 s on 16 vCPUs (Intel Xeon).", "Together these used 2.1 vCPU-hours."]}}